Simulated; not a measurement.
{"material": "amorphous Al₃₈K₂₅Ca₂₁Si₁₆ oxide", "nominal_atomic_percent": {"Al": 17.08, "Ca": 9.44, "K": 11.24, "O": 55.06, "Si": 7.19}, "how_its_cells_were_made": "The learned potential PET-MAD-S 1.6 cooled 6 melts of about 99 atoms (starting temperature 3500 to 4200 K) at 78 to 93 K/ps, with its pressure corrected to DFT's, to 45% of their starting temperature, and then to 300 K in a few ps. VASP, in r²SCAN+rVV10 without spin, then relaxed each glass's atoms and volume at 0 K. Springs kept the hot anions from pairing. So fast a quench leaves more disorder than a real glass has, and the composition may really crystallise or unmix.", "cell": "Number 4 of 6. One cell's values scatter about the glass's.", "atoms_in_the_cell": {"Al": 17, "Ca": 9, "K": 11, "O": 54, "Si": 7}, "structure": {"method": "A learned potential's quench, last relaxed in r²SCAN+rVV10 by our DFT code.", "cubic_cell_side_angstrom": 11.409, "positions_angstrom": {"Al": [[10.12, 10.43, 9.35], [2.1, 6.21, 2.82], [7.59, 11.14, 8.98], [9.77, 0.79, 6.81], [3.94, 9.15, 9.42], [1.16, 0.17, 4.78], [6.33, 7.44, 1.15], [9.01, 0.98, 0.24], [3.94, 1.79, 6.13], [10.35, 3.8, 0.88], [0.4, 1.4, 10.46], [5.08, 0.45, 8.44], [7.7, 6.91, 4.38], [4.44, 10.07, 1.23], [5.88, 1.33, 11.39], [6.87, 8.02, 9.64], [0.1, 11.28, 1.76]], "Ca": [[1.27, 9.71, 10.78], [3.27, 3.02, 9.74], [7.67, 8.78, 6.6], [6.99, 4.19, 11.31], [3.58, 6.96, 10.92], [8.93, 3.7, 6.19], [2.71, 1.36, 1.93], [10.44, 3.7, 9.19], [4.41, 4.29, 1.54]], "K": [[0.38, 6.83, 8.94], [6.3, 1.53, 3.02], [10.88, 6.74, 5.47], [1.01, 2.72, 6.78], [4.69, 9.01, 4.47], [1.68, 10.32, 7.41], [9.77, 1.55, 3.7], [5.11, 6.17, 7.43], [9.83, 7.29, 0.38], [8.17, 9.73, 2.91], [5.95, 4.36, 5.1]], "O": [[5.12, 2.9, 11.14], [4.04, 2.73, 3.19], [10.23, 2.29, 11.23], [5.12, 7.82, 9.45], [10.76, 3.88, 5.0], [4.11, 1.81, 7.91], [7.42, 7.86, 11.28], [7.43, 6.74, 2.49], [0.04, 4.8, 11.33], [1.49, 9.85, 4.5], [6.33, 7.15, 5.37], [1.09, 2.65, 9.52], [8.3, 1.29, 5.74], [5.37, 6.08, 0.59], [2.35, 3.35, 0.64], [0.8, 0.66, 3.14], [8.29, 5.17, 4.14], [9.77, 5.38, 7.66], [3.57, 3.5, 5.7], [4.13, 10.45, 8.32], [2.39, 7.87, 3.08], [3.35, 5.21, 3.59], [7.66, 6.96, 8.45], [5.59, 8.88, 1.84], [2.59, 0.84, 5.57], [2.37, 8.38, 9.26], [6.61, 4.12, 2.34], [0.66, 9.58, 1.87], [10.69, 8.92, 9.94], [8.48, 4.77, 9.82], [7.25, 4.59, 7.4], [0.15, 0.0, 9.44], [6.11, 0.49, 9.88], [8.92, 4.75, 1.36], [6.65, 0.4, 7.55], [7.19, 9.49, 8.81], [2.44, 5.15, 10.08], [2.2, 5.91, 1.09], [3.14, 10.32, 2.45], [10.99, 3.34, 2.39], [5.58, 1.48, 5.5], [4.93, 0.36, 1.1], [9.8, 0.09, 1.53], [8.89, 8.05, 4.81], [0.56, 5.63, 3.39], [9.94, 2.29, 7.64], [8.84, 11.35, 10.25], [9.22, 10.84, 7.82], [1.61, 3.26, 3.96], [3.68, 9.51, 11.17], [6.85, 10.52, 5.2], [1.07, 0.53, 0.43], [7.5, 1.74, 0.59], [11.16, 0.42, 5.8]], "Si": [[0.21, 4.07, 3.69], [3.15, 3.67, 4.14], [8.25, 5.45, 8.34], [6.85, 0.53, 5.93], [7.85, 5.09, 2.57], [1.69, 4.71, 0.06], [1.88, 9.4, 2.99]]}}, "density": {"method": "The volume that VASP's r²SCAN+rVV10 gave after the learned potential's quench.", "known_error": "It was 4% from the measured density (root mean square) in 45 oxide glasses and dense films.", "g_per_cm3": 2.58}, "thermal_conductivity": {"method": "Calculated by the harmonic theory of Allen and Feldman, in r²SCAN+rVV10 without spin, by our plane-wave PAW DFT code. That relaxed the cell's atoms again at its volume, to 0.003 eV/Å, and found its force constants by perturbation theory, at 500 eV and Γ. They were interpolated to 4×4×4 wavevectors, with the long-ranged forces of the Born charges. A mode's diffusivity sums its couplings to the others by the heat flux, and we gave that sum's delta function a Gaussian's standard deviation of 1.2 meV, which is four spacings of the lower half of the modes. The modes have Bose–Einstein statistics, and the structure is frozen at every temperature. Anharmonicity, the long free paths of sound waves, any electrons' heat and a film's interfaces are left out.", "known_error": "It usually reads low, and it failed its check on films. For about 55 bulk oxide glasses at room temperature, it gave a median 0.8 of the measured value, and 0.65 to 1.1 for eight in ten. About a quarter of those were measured as diffusivities, which we multiplied by our own heat capacities. For 19 oxide and nitride films the median was 0.8 too, but that range was 0.5 to 1.6, and it predicted the changes between one laboratory's films no better than assuming none. In–Zn and In–Ga–Zn oxides read 0.45 to 0.75, and no oxide of Hf or Zr could be checked. Other temperatures are nearly unchecked, and the cold values can be much lower still, as Si₃N₄'s was at 100 K.", "at_300_k_w_per_m_k": 0.763, "along_x_y_and_z_at_300_k_w_per_m_k": [0.846, 0.723, 0.719], "by_temperature_w_per_m_k": {"100 K": 0.407, "150 K": 0.556, "200 K": 0.652, "250 K": 0.717, "300 K": 0.763, "400 K": 0.82, "500 K": 0.853, "600 K": 0.873}}, "dielectric_response": {"method": "Perturbation theory in r²SCAN+rVV10 by our DFT code, on a shifted 2×2×2 mesh, with the ions' part from the harmonic modes at Γ. One soft mode can dominate that part in a cell.", "known_error": "These weren't themselves checked against measurements. In 356 oxide cells both constants were a median 2% above those of a method in VASP, whose static constant erred by about 25% against measured oxides. That one was 1.6 to 1.8 times too high for five of nine films with much La or Zr, and only 0.4 to 0.6 of the four highest measured constants, those of Nb₂O₅, SrTa₂O₆, LaLuO₃ and a bismuth borate.", "electronic_dielectric_constant": 2.5, "static_dielectric_constant": 6.78, "mean_born_charges_e": {"Al": 2.48, "Ca": 2.24, "K": 1.16, "O": -1.76, "Si": 2.89}}, "run_times": ["r²SCAN+rVV10 relaxation, perturbation theory with a field and Allen–Feldman sums in our DFT code (98 atoms): 461 s on 16 vCPUs (AMD EPYC)."]}